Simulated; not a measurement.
{"formula": "KGa3", "space_group": "I-4m2", "property": "Pockels effect", "method": {"name": "r²SCAN perturbation theory for χ⁽²⁾, the Raman tensors, the Born charges and the vibrations at Γ, in a clamped cell at 0 K and at low optical frequency", "program": "The DFT code, with our own scripts for combining those by Veithen, Gonze and Ghosez's formula", "known_error": "The error of these figures isn't known, since our tests against measurement counted no such run."}, "caution": "Some of these results are doubtful; see the notes after them.", "structure": {"cell": {"a": 6.232, "c": 14.716}, "sites": [["K", "2a", 0, 0, 0], ["K", "4f", 0, 0.5, 0.1264], ["Ga", "2b", 0, 0, 0.5], ["Ga", "8i", 0.2058, 0, 0.2219], ["Ga", "8i", 0.3061, 0, 0.3923]], "relaxed_in": "r²SCAN", "starting_structure": "a measured one from the Crystallography Open Database"}, "values": {"largest_r_pm_per_V": null, "largest_n3r_pm_per_V": null, "largest_n3r_over_the_permittivity_along_the_field_pm_per_V": null}, "ground_state": {"method": "r²SCAN", "program": "dft", "energy_above_hull_meV_per_atom": 0, "magnetic_order": "none"}, "notes_on_the_results": {"notes": ["This run failed a check, so its figures are only in these notes, as calculated, and aren't given as values. In r²SCAN the least direct gap is only 0.53 eV, under our limit of 0.7 eV, below which a response of third order depends strongly on the gap, and may not be converged.", "The electrons' response keeps r²SCAN's own gap, which is about 0.7 eV on its k-mesh, though a mesh can miss the band edges. The cell is clamped, as above its acoustic resonances, so the part that a piezoelectric strain adds is left out.", "r in pm/V, with its electrons' and its ions' parts in brackets, and x, y and z along a, b and c: r₁₃ = −2.76 (−1.79, −0.97), r₅₁ = −2.72 (−2.45, −0.27), and symmetry gives the rest.", "The largest coefficient for any polarisation of the light and direction of the field is 3.16 pm/V, for light polarised at θ = 55° from z and φ = 0° from x, and a field at θ = 54° from z and φ = 0° from x. The clamped permittivity along that field is 29.7.", "Of that coefficient, taken as positive, the electrons give +2.57 pm/V and the ions +0.59. The ions' largest parts come from the vibrations at 162 cm⁻¹ (+0.28 pm/V, with its kinetic energy 91% on Ga), 84 cm⁻¹ (+0.20 pm/V, with 89% on K and 11% on Ga) and 202 cm⁻¹ (−0.13 pm/V, with 98% on Ga).", "The electrons' refractive index n at low frequency is 5.329 for light polarised across c and 4.549 along it. A field E changes the refractive index n by −n³rE/2.", "The product n³r reaches 426 pm/V, for light polarised at θ = 71° from z and φ = 0° from x, and a field at θ = 35° from z and φ = 0° from x. There n is 5.223 and r is 2.99 pm/V, of which the electrons give +2.18 pm/V and the ions +0.81. The ions' largest parts come from the vibrations at 162 cm⁻¹ (+0.51 pm/V, with its kinetic energy 91% on Ga) and 84 cm⁻¹ (+0.37 pm/V, with 89% on K and 11% on Ga).", "The ratio of n³r to the clamped permittivity along the field reaches 17.7 pm/V, for light polarised along a and a field along c. There n is 5.329, the clamped permittivity is 23.6, and r is 2.76 pm/V, of which the electrons give +1.79 pm/V and the ions +0.97. The ions' largest parts come from the vibrations at 162 cm⁻¹ (+0.70 pm/V, with its kinetic energy 91% on Ga) and 84 cm⁻¹ (+0.50 pm/V, with 89% on K and 11% on Ga).", "The remaining notes are on the crystal's structure and ground state.", "In r²SCAN, a gap as narrow as this crystal's is often half the real one, or less."]}, "run_times": {"this_property": ["r²SCAN DFPT Raman tensors and χ⁽²⁾ with their ground state (12 atoms, 4×4×4 k-mesh, 7×7×7 k-mesh for the density and further k-points of its own for the field's response): 79 min on 16 vCPUs (Intel Xeon).", "r²SCAN DFPT Γ-point phonons, permittivity and Born charges with their ground state (12 atoms, 147 k-points, 1,176-point k-mesh for the density and further k-points of its own for the field's response): 2.6 min on 16 vCPUs (AMD EPYC).", "Together these used 22 vCPU-hours."]}}